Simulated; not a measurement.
{"formula": "CsCuAlF6", "space_group": "Imma", "property": "magnetic ground state among collinear orders", "method": {"name": "r²SCAN+U (U = 3 eV on Cu)", "program": "dft", "known_error": "It can choose the wrong order, or give one to a crystal that really has none, and on three antiferromagnets of divalent Cu in our tests, r²SCAN with a U made the strongest coupling 1.3 to 1.9 times the measured one. Its competing phases and elements may have used any of our builds. Put on one zero, their energies agreed within 0.13 meV per atom in nine of ten, but about one magnetic run in fifty ended in another state."}, "notes": ["The moments are spins alone, and a site's is that within a sphere whose radius is about 0.4 of its atom's shortest bond.", "In our tests on five chlorides and bromides, the gap in r²SCAN with a U was up to 1.5 eV too narrow. We have tested no fluoride, whose gap may be several eV too narrow."], "caution": "Some of these results are doubtful; see the notes after them.", "values": {"magnetic_order": "antiferromagnetic", "kind_of_order_is_decided_in_this_method": true, "net_moment_μB_per_formula_unit": 0.0, "site_moments_μB": {"Cu": [0.82, -0.82]}, "list_of_orders": [{"order": "the ground state's order (spins opposed in all of the Cu–Cu pairs at 3.52 Å, all at 6.25 Å and none at 7.15 Å)", "energy_meV_per_magnetic_atom": -14.9}, {"order": "spins opposed in all of the Cu–Cu pairs at 3.52 Å, half at 6.25 Å and all at 7.15 Å", "energy_meV_per_magnetic_atom": -14.9}, {"order": "spins opposed in all of the Cu–Cu pairs at 3.52 Å, none at 6.25 Å and none at 7.15 Å", "energy_meV_per_magnetic_atom": -14.9}, {"order": "spins opposed in half of the Cu–Cu pairs at 3.52 Å, half at 6.25 Å and all at 7.15 Å", "energy_meV_per_magnetic_atom": -7.3}, {"order": "parallel spins", "energy_meV_per_magnetic_atom": 0}]}, "structure": {"cell": {"a": 7.035, "b": 7.146, "c": 10.253}, "sites": [["Cs", "4e", 0, 0.25, 0.6308], ["Cu", "4c", 0.25, 0.25, 0.25], ["Al", "4a", 0, 0, 0], ["F", "4e", 0, 0.25, 0.3217], ["F", "4e", 0, 0.25, 0.9569], ["F", "16j", 0.1808, 0.0378, 0.1201]], "relaxed_in": "r²SCAN+U (U = 3 eV on Cu)", "starting_structure": "a calculated one from the Materials Project"}, "ground_state": {"method": "r²SCAN+U", "program": "dft", "energy_above_hull_meV_per_atom": 0}, "notes_on_the_results": {"notes": ["By their coarse meshes of k-points, the list's energies can be several meV off.", "Spins are opposed in all of the Cu–Cu pairs at 3.52 Å. The spins form alternating (101) layers, 2.9 Å apart.", "This is the lowest state found from nine collinear starts. The list's distances and energies, per Cu, are from rougher runs with fewer k-points, on the structure relaxed from parallel spins. With the full k-points, and relaxed only where that promised a gain, this state lies 14.9 meV per Cu below parallel spins. Relaxing this order promised next to no gain, so its structure is the one to which the parallel start relaxed. The list leaves out further states, from −7.3 up.", "The electrons with a U may settle in several states, and this is the lowest that a search found in this cell."]}}